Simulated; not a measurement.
{"material": "amorphous SiO₂/largely crystalline HfO₂ with an oxide layer of 75% Tc and 25% Zr", "family": "dipole layers between amorphous silica and largely crystalline hafnia", "design": {"dopant": "Tc", "codopant": "Zr", "share": 25}, "added_cations_1e14_per_cm2": {"Tc": 5.44, "Zr": 1.81}, "method": "Learned potentials made this structure. NEP89 quenched the two films, and PET-MAD relaxed them, and then, with every mass set to 25 u, melted the middle of the stack at 5000 K, held it at 3200 K for 4.5 ps, cooled it to 1400 K in 9 ps and then to 100 K, and relaxed it. r²SCAN at 500 eV (PAW, Γ point, dipole correction) then relaxed it for up to 12 steps, towards 0.12 eV/Å. Atoms tagged 0 stayed where the potentials put them, and those tagged 2 moved as one body. The undoped stacks' and crystalline oxides' values were calculated beforehand in the DFT code, with the same PAW files. A threshold shift is the vacuum step of a blank, which is the same stack with a layer of HfO₂, less this stack's. In trials with Tc alone, no chain of bonds joined the silica to the hafnia in 8 of 11 cells. The shift of such a cell is that of two separate faces with the oxide between them, and not of a bonded gate stack.", "check_against_measurements": "This method missed its check: for six elements, differences between mean shifts were 0.32 V off, where 0.25 was allowed and predicting no change gives 0.44. That supports a large change's direction, and not its size. The other quantities are unchecked. No measured shift was compared for Tc. No measured shift was compared for Zr.", "limits": "There is no silicon channel, gate metal or fixed charge, and the layer was put at the interface by hand. The potentials have no explicit long-range electrostatics. PET-MAD's energies favour large dipoles more than r²SCAN's do, so it probably exaggerates differences between layers. The slab's free faces can set its gap. The melt's height is fixed by an assumed volume for each oxide, which the added thickness mostly repeats.", "note": "This is one small glass. Its step scatters from glass to glass by 0.6 to 1.2 V, depending on the layer, so only the mean of many is a prediction. A state's shares are as the DFT code divides it among the atoms, and another division would give other shares.", "zero_of_the_shifts": "The blank only adds HfO₂ to HfO₂, which should shift nothing, yet its vacuum step lies 0.26 ± 0.05 V from that of the stack with no layer, for an unknown cause. So the zero of these shifts is unsure by about that much, and those from the blank were mostly more negative than the measured ones. This layer's mean shift is negative from the blank and positive from the stack with no layer, so the calculation doesn't show which way it moves a threshold.", "r2SCAN": {"vacuum_step_hafnia_less_silica_eV": -0.924, "slab_gap_eV": 1.555, "highest_filled_state_shares": {"O": 0.96, "Si": 0.0, "Hf": 0.02, "Tc": 0.01, "Zr": 0.01}, "lowest_empty_state_shares": {"O": 0.49, "Si": 0.01, "Hf": 0.0, "Tc": 0.49, "Zr": 0.01}, "threshold_shift_V": -1.004, "largest_force_left_eV_per_angstrom": 0.672, "dopants": {"Tc": {"effective_coordination_number": 3.87, "oxygen_bond_angstrom": 1.714, "share_of_its_oxygens_on_Si": 0.08, "share_of_its_oxygens_on_Hf": 0.29}, "Zr": {"effective_coordination_number": 6.27, "oxygen_bond_angstrom": 2.14, "share_of_its_oxygens_on_Si": 0.0, "share_of_its_oxygens_on_Hf": 0.75}}, "Si_O_Si_bridges": 47, "oxygens_on_one_Si": 2, "O_O_bonds": 0}, "structure_from_the_learned_potentials": {"cell_angstrom": [10.5, 10.5, 32.0], "elements": "O O O O Si O O Si Si Si O O Si O O O O Si Si O O O O O Si Si O Si O O O O O Si Si Si O Si Si Si Si O O O O O O Si O O O O O O O O O O Si Si Si O O Si O O Si O O O Si O O O O O Hf O O Hf O O O O Hf O O O O O O O Hf O Hf O Hf O O Hf O O Hf Hf Hf Hf O Hf Hf O O Hf O O Hf O O O O O O Hf Hf O Hf O O O O O Hf Hf Hf O O Hf O Hf O O Hf O O O O O O Tc O O O Tc Tc O O O O O O O O O O O O Tc Tc Zr O Zr O O Tc O O O O", "tags": "101101000001100010010001011001010111111110001101100101011110111010010001211112222122122111112211122211121112211212122121211121121212222212211222111111111111111111111111111111111", "positions_angstrom": [[0.183, 5.434, 10.578], [8.428, 9.501, 7.602], [1.199, 2.437, 9.848], [0.924, 6.237, 12.924], [6.46, 1.243, 6.126], [6.346, 9.208, 12.058], [7.334, 5.438, 5.843], [0.918, 10.482, 6.64], [5.293, 10.36, 8.37], [8.407, 6.592, 6.301], [3.147, 2.494, 6.209], [9.113, 4.965, 12.662], [6.562, 7.884, 11.122], [2.041, 4.934, 6.179], [6.105, 4.55, 8.092], [6.341, 0.931, 7.718], [5.195, 10.396, 9.965], [0.314, 2.493, 8.452], [7.405, 8.448, 8.298], [1.873, 9.841, 10.275], [0.814, 1.424, 7.362], [8.409, 8.034, 5.47], [5.873, 8.886, 7.909], [4.516, 5.112, 10.384], [0.693, 5.272, 7.047], [5.297, 10.378, 11.591], [2.013, 5.898, 17.556], [3.574, 0.929, 6.254], [9.287, 2.164, 8.846], [5.343, 2.768, 9.865], [3.861, 0.274, 7.73], [5.676, 1.38, 12.1], [2.281, 0.068, 5.742], [0.55, 9.424, 9.43], [2.164, 7.257, 13.159], [0.144, 5.042, 12.15], [7.767, 8.023, 14.846], [0.976, 6.593, 9.788], [9.048, 1.251, 10.156], [7.507, 5.076, 12.456], [2.258, 10.064, 11.837], [7.872, 6.982, 7.793], [10.147, 10.115, 5.691], [5.003, 0.852, 5.456], [3.829, 10.044, 12.145], [2.488, 6.862, 10.285], [0.218, 3.897, 7.711], [6.397, 2.374, 11.035], [1.668, 1.049, 12.176], [9.927, 5.966, 6.276], [1.153, 6.205, 8.274], [7.153, 6.523, 11.787], [7.592, 0.254, 5.465], [1.746, 8.756, 12.699], [3.555, 4.084, 8.219], [7.483, 1.33, 10.42], [3.547, 6.645, 12.53], [7.031, 3.754, 11.615], [0.831, 2.243, 11.455], [6.264, 4.364, 6.461], [3.915, 6.508, 10.93], [9.786, 10.344, 9.859], [0.119, 7.944, 9.9], [4.898, 4.13, 9.133], [9.752, 1.873, 11.478], [6.743, 2.852, 6.011], [3.355, 4.049, 6.594], [0.96, 3.638, 12.28], [0.94, 9.397, 7.844], [4.732, 4.597, 5.905], [8.635, 9.6, 5.993], [7.51, 8.368, 9.907], [4.58, 9.524, 24.729], [5.759, 6.097, 20.868], [3.491, 0.216, 19.098], [0.598, 1.932, 21.262], [9.735, 4.375, 21.134], [7.349, 0.778, 26.489], [2.051, 9.522, 24.523], [0.809, 2.524, 26.111], [7.349, 7.78, 26.5], [8.599, 6.08, 21.034], [7.349, 4.273, 26.495], [4.906, 4.278, 26.537], [4.942, 1.097, 20.514], [4.905, 7.772, 26.54], [4.584, 2.526, 24.724], [2.551, 8.7, 20.729], [8.444, 0.765, 22.809], [8.498, 4.322, 22.882], [9.553, 0.991, 18.916], [6.357, 5.737, 16.858], [6.054, 2.525, 26.118], [9.827, 9.524, 24.732], [4.6, 4.364, 21.124], [5.917, 7.842, 22.635], [7.114, 2.662, 22.395], [4.907, 0.777, 26.54], [7.3, 6.033, 24.54], [6.052, 9.524, 26.121], [10.4, 6.635, 16.023], [3.262, 7.722, 22.891], [9.502, 0.816, 21.016], [0.804, 6.025, 26.113], [2.102, 2.538, 22.344], [1.865, 9.347, 22.459], [6.233, 0.816, 19.063], [3.466, 7.774, 25.008], [6.048, 6.025, 26.121], [1.334, 4.522, 15.256], [0.2, 8.192, 19.376], [8.713, 7.776, 25.022], [3.272, 4.301, 22.835], [7.299, 9.526, 24.536], [7.114, 6.132, 22.447], [4.583, 6.026, 24.721], [10.161, 4.278, 26.542], [0.738, 4.232, 22.472], [2.102, 7.778, 26.487], [5.936, 0.883, 22.33], [9.829, 6.028, 24.728], [1.85, 5.959, 22.406], [6.982, 9.538, 22.394], [2.886, 0.673, 22.777], [3.469, 4.276, 25.005], [8.556, 2.67, 20.959], [3.145, 5.977, 20.83], [2.056, 2.527, 24.523], [0.62, 6.042, 20.663], [2.102, 4.272, 26.48], [4.445, 7.734, 21.073], [3.471, 0.775, 25.006], [8.717, 4.277, 25.02], [10.162, 0.776, 26.54], [9.832, 2.528, 24.728], [0.807, 9.522, 26.113], [0.104, 9.797, 21.68], [8.719, 0.776, 25.017], [2.102, 0.772, 26.477], [5.957, 4.37, 22.691], [6.92, 9.504, 18.886], [2.053, 6.031, 24.527], [10.16, 7.773, 26.544], [7.304, 2.53, 24.534], [8.174, 9.529, 20.609], [5.715, 2.998, 15.71], [5.51, 9.472, 20.705], [9.951, 2.459, 18.003], [6.823, 7.421, 18.925], [8.414, 7.915, 22.845], [4.131, 5.23, 15.448], [1.456, 6.048, 15.914], [7.822, 9.614, 15.409], [6.4, 10.399, 14.966], [4.85, 4.804, 18.936], [3.994, 7.681, 19.059], [0.672, 7.602, 22.673], [0.818, 2.183, 17.079], [5.923, 2.864, 20.712], [2.341, 7.226, 14.804], [9.132, 10.408, 14.7], [3.393, 0.206, 16.38], [5.063, 7.571, 10.565], [2.22, 8.643, 17.515], [5.28, 9.217, 17.461], [5.222, 4.201, 14.655], [6.304, 5.73, 18.536], [1.971, 7.256, 19.281], [7.573, 4.728, 19.001], [9.83, 7.803, 21.106], [10.27, 3.79, 19.114], [6.714, 5.019, 13.881], [3.614, 9.696, 17.691], [8.694, 2.842, 16.966], [4.37, 3.494, 13.399], [3.43, 2.601, 20.826], [8.022, 9.622, 17.228]]}, "structure_after_r2SCAN": {"cell_angstrom": [10.5, 10.5, 32.0], "elements": "O O O O Si O O Si Si Si O O Si O O O O Si Si O O O O O Si Si O Si O O O O O Si Si Si O Si Si Si Si O O O O O O Si O O O O O O O O O O Si Si Si O O Si O O Si O O O Si O O O O O Hf O O Hf O O O O Hf O O O O O O O Hf O Hf O Hf O O Hf O O Hf Hf Hf Hf O Hf Hf O O Hf O O Hf O O O O O O Hf Hf O Hf O O O O O Hf Hf Hf O O Hf O Hf O O Hf O O O O O O Tc O O O Tc Tc O O O O O O O O O O O O Tc Tc Zr O Zr O O Tc O O O O", "tags": "101101000001100010010001011001010111111110001101100101011110111010010001211112222122122111112211122211121112211212122121211121121212222212211222111111111111111111111111111111111", "positions_angstrom": [[0.356, 5.447, 10.619], [8.428, 9.501, 7.602], [1.207, 2.437, 9.842], [1.024, 6.182, 13.033], [6.46, 1.243, 6.126], [6.38, 9.22, 12.062], [7.334, 5.438, 5.843], [0.918, 10.482, 6.64], [5.293, 10.36, 8.37], [8.407, 6.592, 6.301], [3.147, 2.494, 6.209], [9.212, 4.952, 12.582], [6.614, 7.892, 11.131], [2.041, 4.934, 6.179], [6.105, 4.55, 8.092], [6.341, 0.931, 7.718], [5.211, 10.399, 9.965], [0.314, 2.493, 8.452], [7.405, 8.448, 8.298], [1.916, 9.854, 10.246], [0.814, 1.424, 7.362], [8.409, 8.034, 5.47], [5.873, 8.886, 7.909], [4.526, 5.109, 10.386], [0.693, 5.272, 7.047], [5.325, 10.386, 11.588], [3.097, 6.121, 17.563], [3.574, 0.929, 6.254], [9.287, 2.164, 8.846], [5.353, 2.768, 9.862], [3.861, 0.274, 7.73], [5.692, 1.393, 12.097], [2.281, 0.068, 5.742], [0.576, 9.43, 9.434], [2.216, 7.266, 13.192], [0.271, 5.033, 12.179], [10.02, 8.412, 14.72], [1.055, 6.624, 9.784], [9.066, 1.252, 10.162], [7.617, 5.066, 12.404], [2.293, 10.05, 11.814], [7.872, 6.982, 7.793], [10.147, 10.115, 5.691], [5.003, 0.852, 5.456], [3.861, 10.044, 12.143], [2.578, 6.938, 10.209], [0.218, 3.897, 7.711], [6.419, 2.377, 11.024], [1.678, 1.021, 12.157], [9.927, 5.966, 6.276], [1.153, 6.205, 8.274], [7.217, 6.533, 11.804], [7.592, 0.254, 5.465], [1.783, 8.724, 12.635], [3.555, 4.084, 8.219], [7.501, 1.322, 10.424], [3.574, 6.645, 12.506], [7.063, 3.767, 11.584], [0.86, 2.232, 11.452], [6.264, 4.364, 6.461], [3.956, 6.526, 10.917], [9.814, 10.348, 9.868], [0.16, 7.949, 9.916], [4.898, 4.13, 9.133], [9.773, 1.888, 11.476], [6.743, 2.852, 6.011], [3.355, 4.049, 6.594], [1.038, 3.605, 12.3], [0.94, 9.397, 7.844], [4.732, 4.597, 5.905], [8.635, 9.6, 5.993], [7.544, 8.38, 9.905], [6.281, 9.605, 24.598], [7.443, 6.154, 20.739], [5.185, 0.414, 18.873], [2.244, 2.12, 21.109], [11.437, 4.417, 21.011], [9.05, 0.859, 26.358], [3.752, 9.604, 24.392], [2.51, 2.606, 25.98], [9.05, 7.861, 26.37], [10.285, 6.121, 20.852], [9.05, 4.354, 26.364], [6.607, 4.36, 26.407], [6.618, 1.195, 20.385], [6.607, 7.854, 26.409], [6.286, 2.608, 24.593], [4.36, 8.811, 20.541], [10.154, 0.828, 22.694], [10.197, 4.407, 22.748], [11.305, 1.045, 18.82], [7.034, 6.269, 16.712], [7.755, 2.606, 25.987], [11.529, 9.605, 24.601], [6.259, 4.439, 20.996], [7.645, 7.913, 22.516], [8.783, 2.751, 22.268], [6.608, 0.858, 26.409], [9.001, 6.114, 24.409], [7.754, 9.605, 25.99], [11.094, 6.533, 16.602], [4.968, 7.822, 22.772], [11.201, 0.9, 20.909], [2.505, 6.106, 25.983], [3.778, 2.628, 22.224], [3.609, 9.424, 22.296], [7.897, 0.915, 18.94], [5.167, 7.856, 24.878], [7.75, 6.107, 25.99], [2.004, 4.586, 15.475], [1.978, 8.27, 19.278], [10.414, 7.858, 24.892], [4.95, 4.368, 22.718], [9.0, 9.607, 24.405], [8.828, 6.186, 22.294], [6.284, 6.108, 24.59], [11.862, 4.36, 26.411], [2.413, 4.316, 22.394], [3.803, 7.859, 26.356], [7.639, 0.973, 22.21], [11.53, 6.109, 24.597], [3.512, 6.028, 22.312], [8.69, 9.629, 22.273], [4.568, 0.757, 22.641], [5.17, 4.357, 24.875], [10.209, 2.739, 20.829], [4.804, 6.091, 20.779], [3.757, 2.608, 24.392], [2.305, 6.089, 20.544], [3.804, 4.353, 26.349], [6.193, 7.813, 20.995], [5.172, 0.856, 24.875], [10.418, 4.358, 24.89], [11.863, 0.857, 26.41], [11.533, 2.61, 24.597], [2.509, 9.604, 25.982], [1.857, 9.904, 21.511], [10.42, 0.857, 24.887], [3.803, 0.854, 26.346], [7.653, 4.454, 22.576], [8.596, 9.589, 18.789], [3.754, 6.112, 24.396], [11.861, 7.854, 26.414], [9.006, 2.612, 24.403], [9.876, 9.623, 20.486], [5.968, 3.356, 16.09], [7.189, 9.581, 20.607], [11.766, 2.476, 17.896], [8.38, 7.622, 18.762], [10.133, 7.985, 22.7], [4.567, 5.65, 15.392], [2.128, 6.123, 16.111], [10.087, 9.931, 15.451], [8.896, 10.905, 14.765], [6.211, 4.859, 18.913], [5.864, 7.473, 18.982], [2.385, 7.708, 22.51], [2.802, 2.262, 17.278], [7.59, 2.957, 20.588], [2.521, 7.352, 14.816], [11.611, 10.598, 15.182], [4.948, 0.375, 16.098], [5.13, 7.561, 10.566], [4.069, 8.686, 17.447], [6.916, 9.417, 17.28], [5.507, 4.351, 14.827], [7.414, 6.075, 18.332], [3.719, 7.288, 19.2], [8.783, 5.099, 18.366], [11.528, 7.861, 20.962], [11.777, 3.895, 18.928], [6.962, 4.975, 13.894], [5.277, 9.944, 17.436], [10.696, 2.649, 16.629], [4.55, 3.485, 13.762], [5.094, 2.675, 20.716], [9.833, 9.739, 17.221]]}, "run_times": ["melt and quench of 2 cells with the learned potential PET-MAD, 64 runs (177 atoms): 2,389 to 5,946 s each on 4 vCPUs (AMD EPYC, Intel Xeon).", "r²SCAN relaxation, 128 runs (177 atoms): 175 to 1,146 s each on 16 vCPUs (AMD EPYC, Intel Xeon).", "HSE06 single point, 2 runs (177 atoms): 829 to 1,433 s each on 16 vCPUs (AMD EPYC, Intel Xeon)."]}